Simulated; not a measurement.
{"formula": "Ba3(PO4)2", "space_group": "R-3m", "property": "refractive index and optical absorption", "method": {"name": "r²SCAN by independent particles, moved to HSE06's gap, without excitons, local fields, phonons or spin–orbit coupling", "program": "dft", "known_error": "In our tests on 54 crystals with direct gaps over 1.2 eV, it missed the refractive index measured below the gap by 3% on average, while Abbe numbers were about a quarter too high, and absorption near the edge was often only half the measured."}, "notes": ["The onsets share the error of HSE06's gap. In our tests on 19 crystals other than halides to which it gave over 6 eV, HSE06 missed the measured gap, mostly an edge of absorption, by 0.65 eV on average, and was usually too narrow.", "Coordinates of k are in the reciprocal axes of the conventional cell.", "The remaining notes are on the crystal's structure and ground state.", "The gap in r²SCAN is typically 20 to 30% too narrow, by our tests."], "structure": {"cell": {"a": 5.612, "c": 21.065}, "sites": [["Ba", "3a", 0, 0, 0], ["Ba", "6c", 0, 0, 0.2088], ["P", "6c", 0, 0, 0.4075], ["O", "6c", 0, 0, 0.3345], ["O", "18h", 0.1501, 0.8499, 0.5674]], "relaxed_in": "r²SCAN", "starting_structure": "a measured one from the Crystallography Open Database"}, "values": {"refractive_index_at_long_wavelengths": 1.74, "electronic_permittivity": 3.04, "refractive_index_at_589_nm": 1.76, "birefringence_at_long_wavelengths": 0.004, "birefringence_at_589_nm": 0.004, "abbe_number": 66, "onset_of_direct_absorption_at_1_per_μm_eV": 7.38, "onset_above_band_gap_eV": 0.38, "onset_of_direct_absorption_at_10_per_μm_eV": 7.55, "direct_absorption_at_589_nm_per_μm": 0, "efficiency_of_an_ideal_solar_cell_0.5_μm_thick_by_direct_absorption_percent": 0.0}, "measured": ["Measured: refractive index 1.645 (at 589 nm, greatest principal value)."], "ground_state": {"method": "r²SCAN", "program": "dft", "energy_above_hull_meV_per_atom": 0, "magnetic_order": "none"}, "notes_on_the_results": {"notes": ["Every transition is moved up by 1.07 eV, which makes the least direct gap 7.03 eV, as in HSE06. The band gap in HSE06 is 7.00 eV, and without phonons nothing is absorbed between the two.", "The transition across r²SCAN's least direct gap, at a point near k = (0.13, 0, 1.4), is weak: its Kane energy 2|p|²/m is 0.03 eV, as a mean over polarisations (0.01 across c and 0.06 along c). That is summed over the 2 transitions within about 0.03 eV of the lowest. The first transition at that point whose mean Kane energy is 1 eV or more lies 0.44 eV higher.", "Direct absorption that is under 1 per μm, but can still matter in a thick piece, begins at the least direct gap of 7.03 eV.", "The polarisations' onsets lie close together: their spread, from where one reaches 1 per μm to where all do, is 0.07 eV.", "Up to 14 eV, the mean ε₂, smoothed, has peaks of 1.6 at 7.9 eV, 3.5 at 10.1 eV and 3.5 at 12.0 eV."]}, "run_times": {"this_property": ["HSE06 single point with band energies (13 atoms, 36 k-points, bands at 4 k-points): 29 s on 16 vCPUs (AMD EPYC).", "r²SCAN single point with independent-particle optics, 2 runs (13 atoms, 108 k-points): 12 s (1 k-point for the optics, 43 empty bands) and 7.1 min (59 empty bands) on 4 vCPUs (Intel Xeon).", "Together these used 37 vCPU-minutes."]}}